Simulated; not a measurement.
{"formula": "TiCoSb", "space_group": "F-43m", "property": "refractive index and optical absorption", "method": {"name": "r²SCAN by independent particles, moved to HSE06's gap, without excitons, local fields, phonons or spin–orbit coupling", "program": "dft", "known_error": "In our tests on 54 crystals with direct gaps over 1.2 eV, it missed the refractive index measured below the gap by 3% on average, while Abbe numbers were about a quarter too high, and absorption near the edge was often only half the measured."}, "notes": ["If p, d or f levels of Sb form a band edge, spin–orbit coupling mixes them, which can brighten a weak or forbidden transition, though not one that parity forbids.", "The onsets share the error of HSE06's gap. In our tests on eight compounds of Cr, Fe, Co or Ni without moments, HSE06's gap was always wider than the measured one, by 0.5 to 2.3 eV, about as much as it lay above plain r²SCAN's.", "Coordinates of k are in the reciprocal axes of the conventional cell.", "The remaining notes are on the crystal's structure and ground state.", "The gap in r²SCAN is typically 20 to 30% too narrow, by our tests."], "caution": "Some of these results are doubtful; see the notes after them.", "values": {"refractive_index_at_long_wavelengths": 4.07, "electronic_permittivity": 16.6, "refractive_index_at_589_nm": 5.42, "abbe_number": null, "onset_of_direct_absorption_at_1_per_μm_eV": 2.4, "onset_above_band_gap_eV": 0.99, "onset_of_direct_absorption_at_10_per_μm_eV": 2.4, "direct_absorption_at_589_nm_per_μm": 0, "efficiency_of_an_ideal_solar_cell_0.5_μm_thick_by_direct_absorption_percent": 7.4}, "structure": {"cell": {"a": 5.853}, "sites": [["Ti", "4a", 0, 0, 0], ["Co", "4c", 0.25, 0.25, 0.25], ["Sb", "4b", 0.5, 0.5, 0.5]], "relaxed_in": "r²SCAN", "starting_structure": "a calculated one from the Materials Project"}, "ground_state": {"method": "r²SCAN", "program": "dft", "energy_above_hull_meV_per_atom": 0, "magnetic_order": "none"}, "notes_on_the_results": {"notes": ["Every transition is moved up by 0.47 eV, which makes the least direct gap 2.40 eV, as in HSE06. The band gap in HSE06 is 1.41 eV, and without phonons nothing is absorbed between the two.", "The transition across r²SCAN's least direct gap, at a point near k = (0.21, 0.21, 0), is weak: its Kane energy 2|p|²/m is 0.84 eV, as a mean over polarisations. The first transition at that point whose mean Kane energy is 1 eV or more lies 1.31 eV higher. But absorption is strong just above that gap, so the transition across the least direct gap doesn't describe the edge.", "Up to 9 eV, the mean ε₂, smoothed, has peaks of 50 at 2.7 eV, 11 at 6.1 eV and 8.7 at 8.6 eV.", "The index rises by 3.9015 from 656 to 486 nm, for an Abbe number of 1.1, which doesn't count, since the crystal absorbs at or near those wavelengths.", "Sunlight (AM1.5G) offers 32.7 mA/cm² above the band gap of 1.41 eV, of which a film 500 nm thick on a mirror, with no reflection at its front, absorbs 7.5. With only the radiative loss of a perfect absorber with that gap, a film's efficiency would be 7.4%. That counts only direct absorption. With so indirect a gap a real film also absorbs with a phonon's help, as silicon does, and could be far more efficient."]}, "run_times": {"this_property": ["HSE06 single point with band energies (3 atoms, 7×7×7 k-mesh, bands at 5 k-points): 37 s on 16 vCPUs (Intel Xeon).", "r²SCAN single point with independent-particle optics, 2 runs (3 atoms, 7×7×7 k-mesh): 5 s (1 k-point for the optics, 16 empty bands) and 6 s (21 empty bands) on 4 vCPUs (AMD EPYC).", "Together these used 11 vCPU-minutes."]}}